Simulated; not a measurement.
{"formula": "Ag2GaAlTe4", "space_group": "I-4", "property": "point defect", "of": {"defect": "Ag vacancy", "site": ["Ag", "2c", 0, 0.5, 0.25]}, "method": {"name": "HSE06 supercell at one k-point, with the atoms held where r²SCAN+rVV10 left them after a search in PBEsol, and corrected for its size", "program": "VASP 6.6.1, with our DFT code for the band gap and the permittivities, and pydefect 0.10.1 for the correction", "known_error": "This sort of defect wasn't checked systematically, but donors' levels deeper than 0.1 eV were 0.3 eV from measured ones on average, and anion vacancies' 0.5 eV."}, "notes": ["Charges from +1 to −1 were calculated, in a supercell of 48 atoms whose images lie 11.7 Å apart. There, at one mean-value k-point, away from Γ, VASP relaxed seven defect structures with PBEsol, and then, with r²SCAN+rVV10, the best at each charge that the defect held. A relaxation stops, often at its first step in the second functional, once it is predicted to gain under 4 meV more in the first or 8 meV in the second, and that gain is counted. One that runs out of steps may have up to 50 meV left. The size correction (after Kumagai and Oba) uses a static permittivity of 10.6 to 10.8 by axis. Of two sites it is on the one that is lowest at a charge of −1, by 0.03 eV in PBEsol. Its other charges were started only there, and on another site its levels may differ.", "A shallow level's depth isn't the hybrid's own, since the model takes its mass and permittivity from the study in r²SCAN.", "The remaining notes are on the crystal's structure and ground state.", "r²SCAN+rVV10 puts Cu's and Ag's filled d levels too high, so such a compound's gap is typically 0.6 to 1.1 eV too narrow, and can close.", "With spin–orbit coupling a gap in r²SCAN+rVV10 is usually too narrow, so it needn't be nearer the real one than the gap without."], "caution": "Some of these results are doubtful; see the notes after them.", "values": {"host_band_gap_eV": 1.64, "stable_charges": [0, -1], "transition_levels": [{"charges": "0/-1", "above_valence_band_eV": 0.05, "below_conduction_band_eV": 1.59, "kind": "shallow acceptor"}]}, "structure": {"cell": {"a": 6.339, "c": 12.021}, "sites": [["Ag", "2a", 0, 0, 0], ["Ag", "2c", 0, 0.5, 0.25], ["Ga", "2b", 0, 0, 0.5], ["Al", "2d", 0, 0.5, 0.75], ["Te", "8g", 0.2305, 0.25, 0.6254]], "relaxed_in": "r²SCAN+rVV10", "starting_structure": "a calculated one from the Open Quantum Materials Database"}, "ground_state": {"method": "r²SCAN+rVV10", "program": "our DFT code", "energy_above_hull_meV_per_atom": 1, "magnetic_order": "none"}, "notes_on_the_results": {"notes": ["VASP then ran HSE06 on two of the defect's structures and on the perfect cell, with the atoms held. Those are the states that were stable in r²SCAN or might become so, and the hybrid hasn't tested any other charge. The valence-band top is the perfect cell's highest level, moved by r²SCAN's step from its k-point to the true top, and the gap of 1.6 eV is HSE06's by our DFT code. These values leave out spin–orbit coupling, which narrows the ground state's gap by 0.17 eV.", "As the Fermi level rises through the gap, the defect's charge goes from 0 to −1. (0/−1) is shallow: no deeper state of its hole was found, and a hydrogen-like model with a calculated band mass of 0.39 free-electron masses binds it by roughly 0.048 eV. No positive state was found to be stable in the gap.", "Counting from the valence-band top, the study from r²SCAN+rVV10's energies, in the same gap, has (0/−1) shallow, about 0.048 eV from the valence-band top by a hydrogen-like model.", "At a charge of −1, its 4 nearest Te (at first 2.77 Å away) move about 0.2 Å inwards.", "In HSE06 some of the charge is in a band at a charge of 0, so that state is left out.", "These further numbers aren't settled. A state at a charge of 0 isn't counted, since some of the charge is in a band. If it is counted, then by HSE06's own states, at 0 and −1, (0/−1) lies 0.05 eV inside the valence band. The energy of so spread a hole depends on the cell. At its one k-point, the perfect crystal's highest filled level lies 0.29 eV below the valence-band top, and the hole gains up to 0.09 eV by exchange with itself."]}, "run_times": {"this_property": ["Our DFT code, r²SCAN single point, 2 runs (8 atoms): 11 s (36 k-points) and 14 s (144 k-points) on 4 vCPUs.", "Our DFT code, r²SCAN single point with band energies, 3 runs (8 atoms): from 9 s (75 k-points, bands at 4 k-points) to 19 s (36 k-points, bands at 62 k-points) on 4 vCPUs (AMD EPYC), summing to 39 s.", "Our DFT code, HSE06 single point with band energies (8 atoms, 75 k-points, bands at 4 k-points): 2.1 min on 16 vCPUs (AMD EPYC).", "Our DFT code, r²SCAN DFPT Γ-point phonons, permittivity and Born charges with their ground state (8 atoms, 5×5×5 k-mesh, 7×7×7 k-mesh for the density and further k-points of its own for the field's response): 86 s on 16 vCPUs (AMD EPYC).", "pydefect, finite-size charge corrections, 7 runs: 2 to 3 s each on 4 vCPUs, summing to 15 s.", "Its runs, timed or not, include those on the perfect crystal, and the semilocal search for the defect's structures."]}}